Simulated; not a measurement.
{"formula": "NiRhP", "space_group": "P-62m", "property": "relaxed structure and formation energy", "method": {"name": "r²SCAN", "program": "dft", "known_error": "On compounds other than oxides and halides in our tests, it missed measured formation enthalpies by 0.06 eV per atom and volumes by 1.6% on average. Its competing phases and elements may have used any of our builds. Put on one zero, their energies agreed within 0.13 meV per atom in nine of ten, but about one magnetic run in fifty ended in another state."}, "notes": ["A learned potential took the relaxation's first steps, and DFT finished it. No distortion of lower symmetry was looked for, except any that an order of spins or orbitals brings, so the crystal may be unstable against one.", "The hull is built from a list of measured and predicted phases of these elements, in the same method. Most of those were relaxed by a learned potential and then loosely by DFT, which in a few left the potential's cell as it was.", "In our tests the cohesive energies of 22 transition metals missed by 0.4 eV per atom on average, and a compound carries its elements' errors in proportion.", "The states at the Fermi level are averaged over about 0.1 eV.", "A label such as P1 counts that element's sites, in the structure's order.", "The formation energy is relative to ferromagnetic fcc Ni, fcc Rh and black P (measured enthalpies usually start from red P or else from white P, which lies higher).", "A real form can lie above another if it is made at high pressure or temperature. DFT can also misrank two forms, as r²SCAN puts rutile above anatase, and hcp Co above bcc."], "structure": {"cell": {"a": 5.925, "c": 3.502}, "sites": [["Ni", "3f", 0.2589, 0, 0], ["Rh", "3g", 0.6101, 0, 0.5], ["P", "1b", 0, 0, 0.5], ["P", "2c", "1/3", "2/3", 0]], "relaxed_in": "r²SCAN", "before_relaxation": {"source": "a calculated one from the Materials Project", "space_group": "P-62m", "cell": {"a": 5.966, "c": 3.545}, "sites": [["Ni", "3f", 0.2582, 0, 0], ["Rh", "3g", 0.6069, 0, 0.5], ["P", "1b", 0, 0, 0.5], ["P", "2c", "1/3", "2/3", 0]]}}, "values": {"formation_energy_eV_per_atom": -0.637, "energy_above_hull_meV_per_atom": 71, "cohesive_energy_eV_per_atom": 5.13, "band_gap_eV": 0.0, "states_at_fermi_level_per_eV_per_atom": 0.42, "unenhanced_sommerfeld_coefficient_mJ_per_K2_per_mol_of_atoms": 0.99, "density_g_per_cm3": 9.01, "volume_Å3_per_atom": 11.83, "magnetic_order": "none", "dimensions_of_bonding": 3, "is_polar": false, "nearest_neighbours_Å": {"Ni–P": 2.23, "Rh–P": 2.31}, "neighbours": {"Ni": "4 P (2 at 2.23 and 2 at 2.33 Å), 2 Ni at 2.66 Å and 6 Rh (4 at 2.69 and 2 at 2.72 Å) [NiP₄ tetrahedron, angles 98 to 115°]", "Rh": "5 P (1 at 2.31 and 4 at 2.53 Å) and 6 Ni (4 at 2.69 and 2 at 2.72 Å)", "P1": "3 Rh at 2.31 Å and 6 Ni at 2.33 Å [PRh₃Ni₆ tricapped trigonal prism]", "P2": "3 Ni at 2.23 Å and 6 Rh at 2.53 Å [PNi₃Rh₆ tricapped trigonal prism]"}, "shortest_distances_of_other_pairs_Å": {"Rh–Rh": 3.17}, "lowest_mixture_of_other_formulas": [{"formula": "Ni2P", "space_group": "Fm-3m", "share_of_atoms": 0.5, "formation_energy_eV_per_atom": -0.524, "structure_is_from": "Alexandria"}, {"formula": "Rh2P", "space_group": "Fm-3m", "share_of_atoms": 0.5, "formation_energy_eV_per_atom": -0.844, "structure_is_from": "the Materials Project"}], "energy_above_that_mixture_meV_per_atom": 47}, "notes_on_the_results": {"notes": ["Through its 4 P, Ni shares edges with 2 Ni and 6 Rh, and corners with 10 Ni (Ni–P–Ni 98 to 142°) and 6 Rh. Through its 5 P, Rh shares edges with 6 Ni and 6 Rh, and corners with 6 Ni and 10 Rh (Rh–P–Rh 120 to 138°).", "The crystal lies 71 meV per atom above another structure of this formula, one from the Materials Project in space group P4/nmm. That structure has a formation energy of −0.708 eV per atom and 11.8 Å³ per atom, and is listed with 6 atoms in its primitive cell. On its own mesh of k-points, that structure's gap is zero in r²SCAN. The Materials Project or the COD lists a sample in that space group.", "The Ni₂P in the mixture lies 33 meV per atom below a measured form, which is in space group P-62m (COD 1537576).", "The relaxed crystal is itself among the listed phases, one from the Materials Project, and the Materials Project or the COD lists a sample in its space group.", "No lower state came from starting with parallel spins."]}, "run_times": {"relaxation_and_ground_state": ["r²SCAN single point, 5 runs (9 atoms): from 10 s (112 k-points, spin-polarised) to 23 s (360 k-points, spin-polarised, light settings) on 4 vCPUs, summing to 75 s.", "r²SCAN relaxation (9 atoms, 539 k-points, 6 steps): 18 s on 4 vCPUs (AMD EPYC).", "r²SCAN single point with band energies (9 atoms, 539 k-points, bands at 184 k-points): 27 s on 4 vCPUs (Intel Xeon).", "Together these used 8.0 vCPU-minutes."]}}